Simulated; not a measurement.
{"formula": "BiSc(BO3)2", "space_group": "R-3", "property": "doping limits", "method": {"name": "r²SCAN supercells of the charged native defects, at one k-point, corrected for their size, and set against HSE06's band edges", "program": "VASP 6.6.1, with our DFT code for the band edges and the permittivity, and pydefect 0.10.1 for the correction", "known_error": "Where two crystals' limits differed by 0.75 eV or more, the one with the lower value had reached the higher measured carrier density in 26 of 26 p-type pairs, mostly against three oxides, and 36 of 47 n-type ones, and in wide gaps the limits can be too hopeful by 0.7 eV or more."}, "notes": ["A limit is the Fermi level at which the first of these native defects costs nothing, and says nothing of whether a dopant dissolves or is shallow.", "The remaining notes are on the crystal's structure and ground state.", "With spin–orbit coupling a gap in r²SCAN is usually too narrow, so it needn't be nearer the real one than the gap without."], "values": {"host_band_gap_eV": 5.13, "p_type_limit_above_valence_band_eV": 0.78, "n_type_limit_below_conduction_band_eV": null, "growth_for_these_limits": "the best for each doping"}, "structure": {"cell": {"a": 4.949, "c": 16.133}, "sites": [["Bi", "3a", 0, 0, 0], ["Sc", "3b", 0, 0, 0.5], ["B", "6c", 0, 0, 0.2438], ["O", "18f", 0.0341, 0.2937, 0.2448]], "relaxed_in": "r²SCAN", "starting_structure": "a calculated one, made by putting other elements into a structure from the Materials Project or the Crystallography Open Database and relaxing it with the learned potential PET-OMat"}, "ground_state": {"method": "r²SCAN", "program": "our DFT code", "energy_above_hull_meV_per_atom": 0, "magnetic_order": "none"}, "notes_on_the_results": {"notes": ["The limits are from vacancies of Bi, Sc, B and O; the vacancy of a whole BO₃ ion; interstitial Bi, Sc, B and O; the antisites O on Sc, O on B, O on Bi, Sc on O, B on O, Bi on O and Bi on Sc. Net charges are in brackets, with any spin. With its electrons paired, each is taken at its usual charges, or, if it has none, at growing charges of both signs, up to one that is too great for it, and beyond 4 only as far as its ions' full charges lead. Unpaired electrons are tried where one of those states has a level for them. A listed state needn't be the defect's stable one anywhere in the gap, and at a high charge may include carriers that the host traps beside it. No molecular ion was calculated as an interstitial. The supercell has 80 atoms, and its images lie 9.9 Å apart. There, at one mean-value k-point, away from Γ, VASP relaxed 98 defect structures with PBEsol, and then, with r²SCAN, each defect's best at each charge that it held. A relaxation stops, often at its first step in the second functional, once it is predicted to gain under 4 meV more in the first or 8 meV in the second, and that gain is counted. One that runs out of steps may have up to 50 meV left. The size correction (after Kumagai and Oba) uses a static permittivity of 19 to 22 by axis.", "Aligned by the mean electrostatic potential, HSE06's valence-band top lies 0.59 eV below r²SCAN's, and its conduction-band bottom 0.35 eV above r²SCAN's, whose gap is 4.18 eV with the supercell's settings. These values leave out spin–orbit coupling, which narrows the ground state's gap by 0.79 eV. The chemical potentials are bounded by the crystal's competing phases, calculated in our DFT code with r²SCAN at 0 K, and by O₂ at 1000 K and 1 bar, with free energies from CODATA and the NIST-JANAF tables. Any lower form of its own formula is ignored.", "p-type limit: 0.78 eV, counted from the valence-band top into the gap. With the Fermi level there, the O vacancy (2+) costs nothing. This is in the growth that favours p-type doping most, with chemical potentials, counted from the elements at 0 K, of −1.75 eV for Bi, −8.15 eV for Sc, −4.91 eV for B and −1.10 eV for O, in equilibrium with O₂ gas at 1000 K and 1 bar, solid Bi₃B₅O₁₂ from the Materials Project and solid ScBO₃ from the Materials Project.", "In that growth, with the Fermi level at the valence-band top, the formation energies, in the order in which the donors would pin it, are −1.56 eV for the O vacancy (2+), −2.26 eV for the BO₃ vacancy (3+), −1.41 eV for Bi on Sc (2+), −0.36 eV for Bi on Sc (+, spin 1/2), −0.16 eV for interstitial B (3+), −0.18 eV for Sc on O (5+), 0.32 eV for interstitial Bi (5+), 0.28 eV for interstitial Sc (3+), 1.07 eV for interstitial Bi (3+), 0.81 eV for the BO₃ vacancy (2+, spin 1/2), 1.85 eV for Sc on O (4+, spin 1/2), 2.03 eV for B on O (4+, spin 1/2), 2.80 eV for B on O (3+), 2.59 eV for interstitial Sc (2+, spin 1/2), 2.71 eV for interstitial B (2+, spin 1/2), 2.90 eV for interstitial Bi (2+, spin 1/2), 4.44 eV for Bi on O (3+), 5.11 eV for Sc on O (3+), 5.56 eV for O on Sc (3+), 1.93 eV for the O vacancy (+, spin 1/2), 5.69 eV for B on O (2+, spin 1/2), 6.79 eV for Bi on O (2+, spin 1/2), 6.83 eV for O on Sc (2+, spin 1/2), 8.19 eV for Sc on O (2+, spin 1/2), 5.12 eV for O on B (+), 8.31 eV for B on O (+) and 8.32 eV for O on Sc (+). For Sc on O (+), B on O (5+), Bi on O (+), Bi on O (5+) and Bi on O (4+) there is only a rough estimate from PBEsol, by which each would pin the Fermi level later. Around the O vacancy (2+), one B atom nearby moves 1.1 Å away from the site, and then has 3 O at 1.34 to 1.47 Å.", "n-type limit: not settled, since the atoms didn't settle around O on Sc (5−) and O on Bi (5−), which might pin first. The structures that did settle put it at 1.68 eV or more, counted from the conduction-band bottom into the gap. With the Fermi level at that value, the Sc vacancy (3−) and interstitial O (2−) cost nothing. This is with chemical potentials, counted from the elements at 0 K, of 0.00 eV for Bi, −6.40 eV for Sc, −3.16 eV for B and −2.27 eV for O, in equilibrium with elemental Bi, solid Bi₃B₅O₁₂ from the Materials Project and solid ScBO₃ from the Materials Project.", "In that growth, with the Fermi level at the conduction-band bottom, the formation energies, in the order in which the acceptors would pin it, are −5.04 eV for the Sc vacancy (3−), −3.35 eV for interstitial O (2−), −4.73 eV for the B vacancy (3−), −4.72 eV for the Bi vacancy (3−), −6.61 eV for O on B (5−), −4.35 eV for O on Sc (4−, spin 1/2), −3.75 eV for O on B (4−, spin 1/2), −1.58 eV for O on B (3−), −0.88 eV for the B vacancy (2−, spin 1/2), −1.18 eV for O on Sc (3−), −0.66 eV for O on Bi (3−), −0.10 eV for the Bi vacancy (2−, spin 1/2), 0.77 eV for interstitial O (−, spin 1/2), 1.72 eV for O on B (2−, spin 1/2), 2.38 eV for O on Sc (2−, spin 1/2), 3.68 eV for B on O (3−), 2.76 eV for O on Bi (2−, spin 1/2), 5.38 eV for B on O (2−, spin 1/2), 5.42 eV for O on B (−), 6.04 eV for Bi on O (−), 6.18 eV for O on Sc (−), 6.75 eV for O on Bi (−) and 7.40 eV for B on O (−). For Sc on O (−), Sc on O (3−), Bi on O (3−) and Bi on O (2−) there is only a rough estimate from PBEsol, by which each would pin the Fermi level later. Around the Sc vacancy (3−), its 6 nearest O (at first 2.11 Å away) move about 0.3 Å outwards.", "HSE06 often falls short in a gap this wide. DD-RSH-CAM, a hybrid whose exact exchange follows the crystal's screening in r²SCAN, puts the band edges 6.4 eV apart, by our DFT code and without spin–orbit coupling. In oxides that is often 0.5 eV or more too wide. With its edges in place of HSE06's, the same defects would give a p-type limit of 1.52 eV. In our tests on four oxides and nitrides, published n-type limits lay within about 0.2 eV of DD-RSH-CAM's, and three p-type ones between the two hybrids'.", "Interstitial Bi (4+), O on B (3+), O on B (2+) and O on Bi (+) are left out, since each doesn't hold that charge here, and takes electrons from the valence band or from distant atoms. Whether a defect holds a charge was tested only in PBEsol or r²SCAN, so a state that is left out might be held with the Fermi level between r²SCAN's band edge and HSE06's. A hole or an electron in a wide orbital that is made of a band's own states is taken to move with that band's edge from r²SCAN to HSE06. The formation energies above include that change, which is 1.19 eV for O on Sc (+), 0.59 eV for O on Sc (2+, spin 1/2) and 0.59 eV for the Bi vacancy (2−, spin 1/2).", "The remaining notes are on the crystal's structure and ground state.", "Without spin–orbit coupling, a wide gap in r²SCAN of an oxide of Bi is typically within about 10% of the measured edge of absorption."]}, "run_times": {"this_property": ["Our DFT code, r²SCAN single point (10 atoms, 98 k-points): 6 s on 4 vCPUs (AMD EPYC).", "Our DFT code, HSE06 single point with band energies (10 atoms, 4×4×4 k-mesh, bands at 2 k-points): 20 s on 16 vCPUs (AMD EPYC).", "Our DFT code, r²SCAN single point with band energies (10 atoms, 196 k-points, bands at 4 k-points): 7 s on 4 vCPUs (AMD EPYC).", "Our DFT code, r²SCAN DFPT Γ-point phonons, permittivity and Born charges with their ground state (10 atoms, 98 k-points, further k-points of its own for the field's response): 19 s on 16 vCPUs (AMD EPYC).", "pydefect, finite-size charge corrections, 150 runs: 2 to 4 s each on 4 vCPUs, summing to 6.0 min.", "Our DFT code, r²SCAN DFPT permittivity and Born charges with their ground state (10 atoms, 98 k-points, further k-points of its own for the field's response): 6 s on 16 vCPUs (AMD EPYC).", "Our DFT code, RPA@r²SCAN dielectric matrix at one q-point with its ground state (10 atoms, 4 k-points, 1,024 empty bands, 150 eV screening cutoff): 6 s on 16 vCPUs (AMD EPYC).", "Our DFT code, DD-RSH-CAM single point (10 atoms, 4×4×4 k-mesh): 13 s on 16 vCPUs (AMD EPYC).", "Our DFT code, DD-RSH-CAM's screened stand-in single point with band energies (10 atoms, 4×4×4 k-mesh, bands at 2 k-points): 24 s on 16 vCPUs (AMD EPYC).", "Its runs, timed or not, include those on the perfect crystal, and any on an element, but not those behind its hull of competing phases."]}}